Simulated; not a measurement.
{"formula": "Lu15YO24", "space_group": "C2", "property": "spin–orbit splittings at the band edges", "method": {"name": "r²SCAN with spin–orbit coupling", "program": "dft", "known_error": "In our tests on 11 semiconductors with no atom heavier than tellurium, r²SCAN's split-off energies were typically 5% under the measured ones (in Carrier and Wei, arXiv:cond-mat/0403409), while its gaps are usually too narrow, and its spin splittings have had only one test against measurement (Sakano et al., arXiv:1205.3005)."}, "notes": ["The bands, and so the gap, were made self-consistent with spin–orbit coupling, with no atom moved.", "r²SCAN puts lutetium's filled 4f level too high, so it may form the valence top here or mix into it, where a real crystal's doesn't.", "The remaining notes are on the crystal's structure and ground state.", "The gap in r²SCAN is typically 20 to 30% too narrow, by our tests."], "values": {"r²SCAN_gap_without_the_coupling_eV": 4.09, "r²SCAN_gap_with_the_coupling_eV": 3.91, "valence_top_at": "Γ", "conduction_bottom_at": "Γ", "valence_spin_splitting_meV": 0, "valence_spin_splitting_coefficient_α_eV_Å": "under 0.05", "conduction_spin_splitting_meV": 0, "conduction_spin_splitting_coefficient_α_eV_Å": "under 0.05"}, "structure": {"cell": {"a": 14.66, "b": 10.375, "c": 10.372, "beta": 134.95}, "sites": [["Lu", "2a", 0, -0.0003, 0], ["Lu", "2a", 0, 0.5, 0], ["Lu", "2b", 0, 0.0663, 0.5], ["Lu", "4c", 0.0331, 0.2822, 0.7838], ["Lu", "4c", 0.0337, 0.7836, 0.2833], ["Lu", "4c", 0.2493, 0.0326, 0.0319], ["Lu", "4c", 0.2496, 0.0333, 0.5332], ["Lu", "4c", 0.2494, 0.2836, 0.2493], ["Lu", "4c", 0.2492, 0.7821, 0.2484], ["Y", "2b", 0, 0.5653, 0.5], ["O", "4c", 0.1083, 0.1531, 0.0111], ["O", "4c", 0.1082, 0.653, 0.2055], ["O", "4c", 0.1083, 0.9131, 0.511], ["O", "4c", 0.1104, 0.4108, 0.71], ["O", "4c", 0.1192, 0.8808, 0.9778], ["O", "4c", 0.1201, 0.1859, 0.4789], ["O", "4c", 0.1199, 0.381, 0.2618], ["O", "4c", 0.1214, 0.6862, 0.7648], ["O", "4c", 0.1522, 0.1404, 0.7821], ["O", "4c", 0.1522, 0.4247, 0.0227], ["O", "4c", 0.1531, 0.9247, 0.2829], ["O", "4c", 0.1549, 0.6437, 0.5235]], "relaxed_in": "r²SCAN", "starting_structure": "a guess, made by putting other elements into another crystal's structure, and relaxing or resizing it with learned potentials"}, "ground_state": {"method": "r²SCAN", "program": "dft", "energy_above_hull_meV_per_atom": 1, "magnetic_order": "none"}, "notes_on_the_results": {"notes": ["Without the coupling, neither edge is a threefold level that lies clear of the other bands, so no split-off energy is given.", "Spins at the valence edge: the band's two branches lie within 1 meV of each other. Near Γ they have no splitting that is linear in k, or one with a coefficient under 0.05 eV Å. The fit gives about 0.040, which is too small to be resolved here.", "Spins at the conduction edge: the band's two branches lie within 1 meV of each other. Near Γ they have no splitting that is linear in k, or one with a coefficient under 0.05 eV Å."]}, "run_times": {"this_property": ["r²SCAN+SOC single point with band energies (40 atoms, 24 k-points, with a search for the band edges over many further k-points): 5.8 min on 16 vCPUs (AMD EPYC)."]}}